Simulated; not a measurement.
{"formula": "VTe", "space_group": "P4/nmm", "property": "lattice thermal conductivity", "of": {"temperature_K": 600}, "method": {"name": "the phonons' Boltzmann equation with three-phonon, four-phonon and isotope scattering but none by spins, and wave-like tunnelling between branches, on forces from r²SCAN+rVV10", "program": "The DFT code, phono3py 4.13 and FourPhonon 1.3, with our own scripts for the force constants", "known_error": "In our test of r²SCAN+rVV10 near 300 K on 14 crystals of layers or chains, and none of molecules, it was typically a factor of 1.4 from the measured value, and mostly too high. None of those was a metal or a magnet, or held hydrogen."}, "notes": ["The conductivity is a mean over directions, for the perfect lattice as it is at 0 K, whether or not that survives to this temperature.", "The force constants were fitted to the forces in 70 randomly displaced supercells, without the long-range forces of Born charges, for which the crystal's gap in r²SCAN+rVV10 is too narrow.", "Across weak bonds the value is the least sure: in three layered crystals, other random supercells moved it by 11 to 24%, and the ratio of the best direction to the worst by up to 37%.", "The strongest bonds set the cubic forces' share, which says little of a loosely held atom.", "The carriers' medians are weighted by the heat that each mode carries, and that of the free path needn't be the product of the other two. These medians follow whichever modes still carry the heat, so more scattering can raise them.", "The carriers' speed along a direction is only its part that way, and the figures that name no direction are of the mean.", "Branches are counted from the lowest at each wavevector.", "The phonons' mesh has 3,971 wavevectors, and a listed mode's share of the heat is that of all its equivalent wavevectors together. The modes nearest Γ also stand for the longer waves that the mesh misses, so their shares, and those of the lowest frequencies, depend on the mesh.", "Tunnelling between branches is in the conductivity, and is left out of the shares of the heat and of the medians.", "The grains' walls are taken to scatter every phonon. The values by axis within one grain have the bulk crystal's tunnelling.", "The heat capacity and the diffusivity too are the vibrations' alone.", "Wavevectors q are in the reciprocal axes of the conventional cell.", "The values leave out spin–orbit coupling.", "The remaining notes are on the crystal's structure and ground state.", "r²SCAN+rVV10 can choose the wrong magnetic order, or give one to a crystal that really has none."], "caution": "Some of these results are doubtful; see the notes after them.", "values": {"conductivity_W_per_m_K": 4.2, "conductivity_by_axis_W_per_m_K": {"a": 5.8, "b": 5.8, "c": 0.98}, "isotopically_pure_conductivity_W_per_m_K": 4.3, "conductivity_in_100_nm_grains_W_per_m_K": 3.2, "conductivity_by_axis_within_one_100_nm_grain_W_per_m_K": {"a": 4.5, "b": 4.5, "c": 0.59}, "frequency_below_which_heat_is_carried_in_100_nm_grains_cm-1": {"50%": 55, "90%": 234}, "percent_of_heat_by_the_lowest_three_branches_in_100_nm_grains": 76, "lattice_thermal_diffusivity_mm2_per_s": 2.6, "isochoric_heat_capacity_MJ_per_m3_K": 1.6, "heat_carriers": {"median_free_path_nm": 19, "median_speed_km_per_s": 1.7, "median_lifetime_ps": 10, "percent_of_heat_capacity_that_carries_half_the_heat": 4.2}, "heat_carriers_along_the_best_direction": {"median_speed_km_per_s": 1.5, "median_lifetime_ps": 9.4, "percent_of_heat_capacity_that_carries_half_the_heat": 3.2}, "heat_carriers_along_the_worst_direction": {"median_speed_km_per_s": 1.1, "median_lifetime_ps": 33, "percent_of_heat_capacity_that_carries_half_the_heat": 0.22}, "frequency_below_which_heat_is_carried_cm-1": {"50%": 47, "90%": 213}, "percent_of_heat_by_frequency_cm-1": {"0 to 25": 20, "25 to 50": 33, "50 to 75": 23, "75 to 100": 8, "100 to 125": 2, "125 to 150": 1, "150 to 175": 0, "175 to 200": 2, "200 to 225": 3, "225 to 250": 4, "over 250": 5}, "percent_of_heat_by_branch": {"1": 24, "2": 24, "3": 33, "4": 3, "5": 2, "6": 1, "7 to 12": 13}, "modes_that_carry_the_most_heat": [{"branch": 3, "at": "q = (1/19, 0, 0)", "equivalent_wavevectors": 4, "frequency_cm-1": 12, "speed_km_per_s": 2.8, "lifetime_ps": 220, "percent_of_heat": 3.3}, {"branch": 3, "at": "q = (2/19, 1/19, 1/11)", "equivalent_wavevectors": 16, "frequency_cm-1": 34, "speed_km_per_s": 3.1, "lifetime_ps": 29, "percent_of_heat": 1.4}, {"branch": 3, "at": "q = (1/19, 0, 1/11)", "equivalent_wavevectors": 8, "frequency_cm-1": 16, "speed_km_per_s": 2.5, "lifetime_ps": 64, "percent_of_heat": 1.4}, {"branch": 3, "at": "q = (1/19, 1/19, 1/11)", "equivalent_wavevectors": 8, "frequency_cm-1": 24, "speed_km_per_s": 3.2, "lifetime_ps": 43, "percent_of_heat": 1.3}, {"branch": 2, "at": "q = (1/19, 0, 0)", "equivalent_wavevectors": 4, "frequency_cm-1": 11, "speed_km_per_s": 2.4, "lifetime_ps": 94, "percent_of_heat": 1.1}, {"branch": 1, "at": "q = (1/19, 0, 1/11)", "equivalent_wavevectors": 8, "frequency_cm-1": 12, "speed_km_per_s": 1.7, "lifetime_ps": 100, "percent_of_heat": 1.0}, {"branch": 2, "at": "q = (1/19, 0, 1/11)", "equivalent_wavevectors": 8, "frequency_cm-1": 13, "speed_km_per_s": 2.2, "lifetime_ps": 57, "percent_of_heat": 0.9}, {"branch": 3, "at": "q = (2/19, 1/19, 0)", "equivalent_wavevectors": 8, "frequency_cm-1": 33, "speed_km_per_s": 3.2, "lifetime_ps": 30, "percent_of_heat": 0.8}], "heat_capacity_weighted_anharmonic_linewidth_percent_of_frequency": 1.7, "cubic_forces_at_classical_thermal_displacements_percent_of_harmonic": 23, "four_phonon_percent_of_heat_carrying_phonons_scattering": 15, "tunnelling_percent_of_conductivity": 1}, "structure": {"origin_choice": 2, "cell": {"a": 3.893, "c": 6.714}, "sites": [["V", "2a", 0.75, 0.25, 0], ["Te", "2c", 0.25, 0.25, 0.2773]], "relaxed_in": "r²SCAN+rVV10", "starting_structure": "a calculated one from the Alexandria database"}, "ground_state": {"method": "r²SCAN+rVV10", "program": "dft", "energy_above_hull_meV_per_atom": 307, "magnetic_order": "antiferromagnetic"}, "notes_on_the_results": {"notes": ["The forces are those of the antiferromagnetic state that was calculated, at 0 K. Its spins then have less symmetry than the crystal, so the fit averages the force constants over their domains, and misses the harmonic forces by 7.4%. Heat that the spins carry is left out, and so is their scattering of phonons. That scattering would lower the lattice's part, above all where the spins are disordered. In our test at 300 K, MnF₂, MnO and MnTe, and NiO and Fe₂O₃ with a U, came out at 0.7 to 1.4 times their measured conductivities, but Cr₂O₃ at 3.4 times.", "The conductivity would be 22% higher without four-phonon scattering, and 9% lower in the relaxation-time approximation.", "Our own correction for the longest sound waves, which phono3py's mesh samples poorly, gives 5% of the conductivity.", "By the fitted force constants, the lowest optical mode at Γ is 93 cm⁻¹, moving the atoms mostly perpendicular to c, with 93% of its kinetic energy on Te; and the lowest mode of the waves that double the cell, at Z, is 26 cm⁻¹, moving the atoms mostly perpendicular to c, with 71% of its kinetic energy on Te and 29% on V. Under 40 cm⁻¹ the fit can be off by tens of cm⁻¹, and can hide a weak instability.", "A separate calculation of its harmonic spectrum, by frozen waves, found no imaginary mode at its own wavevectors.", "The remaining notes are on the crystal's structure and ground state.", "The crystal's relaxation began in space group Pmmn with 4 atoms in the primitive cell, and ended within 0.03 Å of the higher symmetry of space group P4/nmm.", "The crystal lies 307 meV per atom above another structure of this formula, in space group P6_3/mmc.", "In its magnetic order, a distortion strains the crystal by up to 0.7%, which is averaged out in the structure that is given.", "Calculated moments can open a gap as narrow as this crystal's in one that is really a metal, as r²SCAN's do in TaSe₂, though a real gap may also be wider."]}, "run_times": {"this_property": ["Drawing of randomly displaced supercells: 1 s on 4 vCPUs (Intel Xeon).", "r²SCAN+rVV10 single point, 74 runs (spin-polarised): from 39 s (24 atoms, 32 k-points) to 3.0 min (40 atoms, 30 k-points) on 16 vCPUs (AMD EPYC), summing to 2.0 h.", "phono3py and FourPhonon, phonon Boltzmann transport with three-phonon scattering and randomly sampled four-phonon processes, after a fit of force constants to given forces (4 atoms, 3,971 three-phonon q-points): 2.5 min on 16 vCPUs (AMD EPYC).", "Together these used 32 vCPU-hours."]}}